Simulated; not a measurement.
{"formula": "ErMn6Ge6", "space_group": "P6/mmm", "property": "relaxed structure and formation energy", "method": {"name": "r²SCAN", "program": "our DFT code", "known_error": "On magnetic metals in our tests, it missed measured formation enthalpies by 0.08 eV per atom and volumes by 2% on average."}, "notes": ["A learned potential took the relaxation's first steps, and DFT finished it. No distortion of lower symmetry was looked for, except any that an order of spins or orbitals brings, so the crystal may be unstable against one.", "The hull is built from a list of measured and predicted phases of these elements, in the same method. Most of those were relaxed by a learned potential and then loosely by DFT, which in a few left the potential's cell as it was.", "The states at the Fermi level are averaged over about 0.1 eV.", "A label such as Ge1 counts that element's sites, in the structure's order.", "Our list of phases has no other structure of this formula, so none was compared.", "Er is calculated as trivalent, with its 4f electrons held in the core, so their moment and levels are left out. Its PAW file is pslibrary's, regenerated with an added f projector that was set by agreement with VASP.", "r²SCAN can give a metal moments that are too large, or that the real one lacks, and can choose the wrong order."], "structure": {"cell": {"a": 5.167, "c": 8.125}, "sites": [["Er", "1a", 0, 0, 0], ["Mn", "6i", 0.5, 0, 0.2511], ["Ge", "2c", "1/3", "2/3", 0], ["Ge", "2d", "1/3", "2/3", 0.5], ["Ge", "2e", 0, 0, 0.3436]], "relaxed_in": "r²SCAN", "before_relaxation": {"source": "a calculated one from the Materials Project", "space_group": "P6/mmm", "cell": {"a": 5.147, "c": 8.156}, "sites": [["Er", "1a", 0, 0, 0], ["Mn", "6i", 0.5, 0, 0.2513], ["Ge", "2c", "1/3", "2/3", 0], ["Ge", "2d", "1/3", "2/3", 0.5], ["Ge", "2e", 0, 0, 0.3429]]}}, "values": {"formation_energy_eV_per_atom": -0.293, "energy_above_hull_meV_per_atom": 17, "band_gap_eV": 0.0, "states_at_fermi_level_per_eV_per_atom": 0.24, "unenhanced_sommerfeld_coefficient_mJ_per_K2_per_mol_of_atoms": 0.57, "density_g_per_cm3": 8.24, "volume_Å3_per_atom": 14.45, "magnetic_order_without_4f_moments": "antiferromagnetic", "kind_of_order_is_decided_in_this_method": true, "net_moment_without_4f_moments_μB_per_formula_unit": 0.0, "dimensions_of_bonding": 3, "is_polar": false, "nearest_neighbours_Å": {"Mn–Ge": 2.51, "Ge–Ge": 2.54, "Er–Ge": 2.79}, "neighbours": {"Er": "8 Ge (2 at 2.79 and 6 at 2.98 Å) and 12 Mn at 3.29 Å", "Mn": "6 Ge (2 at 2.51, 2 at 2.53 and 2 at 2.69 Å), 4 Mn at 2.58 Å and 2 Er at 3.29 Å", "Ge1": "6 Mn at 2.53 Å, 3 Ge at 2.98 Å and 3 Er at 2.98 Å", "Ge2": "6 Mn at 2.51 Å and 3 Ge at 2.98 Å", "Ge3": "1 Ge at 2.54 Å, 6 Mn at 2.69 Å and 1 Er at 2.79 Å"}, "lowest_mixture_of_other_formulas": [{"formula": "Mn5Ge3", "space_group": "P6_3/mcm", "share_of_atoms": 0.492, "formation_energy_eV_per_atom": -0.193, "structure_is_from": "the Materials Project"}, {"formula": "ErMn2Ge2", "space_group": "I4/mmm", "share_of_atoms": 0.385, "formation_energy_eV_per_atom": -0.559, "structure_is_from": "the Materials Project"}, {"formula": "Ge", "share_of_atoms": 0.123}], "energy_above_that_mixture_meV_per_atom": 17}, "notes_on_the_results": {"notes": ["The formation energy is relative to hcp Er (with weak ferromagnetic 5d moments in r²SCAN; another order or stacking of that metal may lie slightly lower), antiferromagnetic δ-Mn (lower in r²SCAN than its usual form) and diamond Ge.", "The relaxed crystal is itself among the listed phases, one from the Materials Project, and the Materials Project or the COD lists a sample in its space group.", "Formation energies here have false steps from one lanthanide to the next. The energy above the hull mostly cancels these steps. These calculations overstate the lanthanides' contraction. In our r²SCAN tests against measured cells, insulators' volumes were typically 2% too large with Pr or Nd and 1 to 2% too small with Dy to Tm, against 0.5% too large with Y, La or Lu."]}, "run_times": {"relaxation_and_ground_state": ["The learned potential PET-OMat, first guess at the structure, which DFT may not use (13 atoms): 8 s on 4 vCPUs (Intel Xeon).", "Our DFT code, r²SCAN single point, 7 runs (13 atoms): from 9 s (320 k-points, light settings) to 97 s (320 k-points, spin-polarised, light settings) on 4 vCPUs, summing to 3.9 min.", "Our DFT code, r²SCAN single point, 19 runs (spin-polarised): from 14 s (13 atoms, 8×8×8 k-mesh, light settings) to 4.9 min (13 atoms, 320 k-points, light settings) on 16 vCPUs, summing to 21 min.", "Our DFT code, r²SCAN relaxation, 5 runs (spin-polarised): from 54 s (26 atoms, 147 k-points, 5 steps) to 3.0 min (13 atoms, 245 k-points, 11 steps) on 16 vCPUs, summing to 8.9 min.", "Our DFT code, r²SCAN single point with band energies (26 atoms, 300 k-points, bands at 78 k-points, spin-polarised): 70 s on 16 vCPUs (AMD EPYC).", "Together these used 8.5 vCPU-hours."]}}